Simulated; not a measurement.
{"formula": "C8H2Mn2O6", "space_group": "R-3", "property": "magnetic ground state among collinear orders", "method": {"name": "r²SCAN+rVV10", "program": "dft", "known_error": "On insulators without a U in our tests, it told rightly whether a magnet has a net moment or is an antiferromagnet in 124 of 135, missed measured ordered moments by 0.4 μB on average, and gave an order to 9 of 22 that really have none. Its competing phases and elements may have used any of our builds. Put on one zero, their energies agreed within 0.13 meV per atom in nine of ten, but about one magnetic run in fifty ended in another state."}, "notes": ["The moments are spins alone, and a site's is that within a sphere whose radius is about 0.4 of its atom's shortest bond.", "Without a U, the gap in r²SCAN+rVV10 of a compound with moments on an open d shell can be several times too narrow."], "caution": "Some of these results are doubtful; see the notes after them.", "structure": {"cell": {"a": 26.201, "c": 7.004}, "sites": [["Mn", "18f", 0.0276, 0.3822, 0.3642], ["H", "18f", 0.0287, 0.5254, 0.6638], ["C", "18f", 0.0067, 0.4605, 0.8815], ["C", "18f", 0.0099, 0.5548, 0.9243], ["C", "18f", 0.016, 0.4222, 0.748], ["C", "18f", 0.016, 0.5144, 0.8118], ["O", "18f", 0.0082, 0.3728, 0.8105], ["O", "18f", 0.0203, 0.6057, 0.8445], ["O", "18f", 0.0312, 0.4383, 0.5779]], "relaxed_in": "r²SCAN+rVV10", "starting_structure": "a measured one from the Crystallography Open Database"}, "values": {"magnetic_order": "antiferromagnetic", "kind_of_order_is_decided_in_this_method": true, "net_moment_μB_per_formula_unit": 0.0, "site_moments_μB": {"Mn": [4.05, -4.05]}, "list_of_orders": [{"order": "the ground state's order (spins opposed in all of the Mn–Mn pairs at 3.06 Å and none at 7.23 Å)", "energy_meV_per_magnetic_atom": -21}, {"order": "spins opposed in all of the Mn–Mn pairs at 3.06 Å and all at 7.23 Å", "energy_meV_per_magnetic_atom": -21}, {"order": "spins opposed in 2/3 of the Mn–Mn pairs at 3.06 Å and all at 7.23 Å", "energy_meV_per_magnetic_atom": -16.0}, {"order": "spins opposed in 2/3 of the Mn–Mn pairs at 3.06 Å and 2/3 at 7.23 Å", "energy_meV_per_magnetic_atom": -15.6}, {"order": "parallel spins", "energy_meV_per_magnetic_atom": 0}]}, "ground_state": {"method": "r²SCAN+rVV10", "program": "dft", "energy_above_hull_meV_per_atom": 270}, "notes_on_the_results": {"notes": ["By their coarse meshes of k-points, the list's energies can be several meV off.", "Spins are opposed in all of the Mn–Mn pairs at 3.03 Å.", "This is the lowest state found from 11 collinear starts. The list's distances and energies, per Mn, are from rougher runs with fewer k-points, on the structure relaxed from parallel spins. With the two compared states relaxed and with the full k-points, this state lies 23 meV per Mn below parallel spins. The list leaves out further states, from −15.6 up."]}}